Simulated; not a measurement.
{"formula": "YMnF5", "space_group": "C2/c", "property": "electric field gradients and quadrupole couplings", "method": {"name": "r²SCAN+U (U = 1.7 eV on Mn)", "program": "dft", "known_error": "In our tests on 74 crystals, none a known magnet or with a U, 83 quadrupole couplings lay typically 10% from the measured ones, but small ones can be far off, and in four salts with nearly degenerate d orbitals Fe's Mössbauer splittings were mostly 1.6 to 3 times too large."}, "notes": ["The gradients are for atoms at rest. Vzz is the tensor's principal value of largest size. A coupling is the size of eQVzz/h, for the isotope's tabulated quadrupole moment Q (Stone, IAEA, INDC(NDS)-0833, 2021). A site's number counts its element's sites in the structure's order.", "The gradients are those of the magnetic state, whose order, uneven filling of the orbitals or slight distortion can give a site a gradient or an asymmetry that the structure's symmetry forbids. Where it makes a site's atoms differ, the largest is given. An NQR line leaves out the hyperfine field of that order, which would split it.", "The remaining notes are on the crystal's structure and ground state.", "In our tests on five chlorides and bromides, the gap in r²SCAN with a U was up to 1.5 eV too narrow. We have tested no fluoride, whose gap may be several eV too narrow.", "r²SCAN+U can choose the wrong magnetic order, or give one to a crystal that really has none."], "structure": {"cell": {"a": 9.132, "b": 6.852, "c": 7.591, "beta": 113.96}, "sites": [["Y", "4e", 0, 0.4493, 0.25], ["Mn", "4a", 0, 0, 0], ["F", "4e", 0, 0.1238, 0.25], ["F", "8f", 0.009, 0.3187, 0.963], ["F", "8f", 0.245, 0.0287, 0.6288]], "relaxed_in": "r²SCAN+U (U = 1.7 eV on Mn)", "starting_structure": "a calculated one from the Alexandria database"}, "values": {"sites": {"Y": {"Vzz_1e21_V_per_m2": -7.74, "asymmetry": 0.38}, "Mn": {"Vzz_1e21_V_per_m2": 5.93, "asymmetry": 0.32, "Vzz_axis": "at 88° to its shortest bond (to F)", "isotope": "55Mn", "quadrupole_coupling_size_MHz": 47.3, "highest_NQR_line_MHz": 13.9}, "F1": {"Vzz_1e21_V_per_m2": -4.75, "asymmetry": 0.05}, "F2": {"Vzz_1e21_V_per_m2": -4.02, "asymmetry": 0.23}, "F3": {"Vzz_1e21_V_per_m2": 5.09, "asymmetry": 0.03}}}, "ground_state": {"method": "r²SCAN+U", "program": "dft", "energy_above_hull_meV_per_atom": 70, "magnetic_order": "antiferromagnetic"}, "notes_on_the_results": {"notes": ["By Löwdin's projections, Mn's d orbitals hold 5.18 electrons, and dxy + dx²−y² − (dxz + dyz)/2 − dz² is +0.03, with z along the axis of Vzz. These counts move charge from anions to cations, so they compare only between sites with like neighbours, and to about 0.03 electron. A positive imbalance makes Vzz more positive, but uneven p orbitals, which aren't counted, often outweigh it."]}, "run_times": {"this_property": ["r²SCAN+U single point with electric field gradients (14 atoms, 192 k-points, spin-polarised): 40 s on 16 vCPUs (AMD EPYC).", "r²SCAN+U single point (14 atoms, 192 k-points, spin-polarised): 43 s on 16 vCPUs (AMD EPYC).", "Together these used 22 vCPU-minutes."]}}